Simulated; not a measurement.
{"formula": "TmCrO3", "space_group": "Pnma", "property": "lattice thermal conductivity", "of": {"temperature_K": 300}, "method": {"name": "the phonons' Boltzmann equation with three-phonon, four-phonon and isotope scattering but none by spins, and wave-like tunnelling between branches, on forces from r²SCAN+U", "program": "Our DFT code, phono3py 4.13 and FourPhonon 1.3, with our own scripts for the force constants", "known_error": "In our test of r²SCAN near 300 K on 44 crystals that are bonded in three dimensions, it lay typically 13% above single crystals' measured values and 50% above polycrystals', and one in ten was off by a factor of 2. None of those was a metal or a magnet, or held hydrogen."}, "notes": ["The crystal is taken as perfectly ordered, and any mixing of its elements on one kind of site, as in a solid solution, would usually lower the conductivity, and greatly if their masses differ widely.", "The conductivity is a mean over directions, for the perfect lattice as it is at 0 K, whether or not that survives to this temperature.", "The force constants were fitted to the forces in 70 randomly displaced supercells, with Born charges found by perturbation theory in our DFT code with PBEsol+U, on the crystal as relaxed in that, with a U of 2.8 eV on Cr.", "The forces are those of the antiferromagnetic state that was calculated, at 0 K. Heat that the spins carry is left out, and so is their scattering of phonons. That scattering would lower the lattice's part, above all where the spins are disordered. In our test at 300 K, MnF₂, MnO and MnTe, and NiO and Fe₂O₃ with a U, came out at 0.7 to 1.4 times their measured conductivities, but Cr₂O₃ at 3.4 times.", "The strongest bonds set the cubic forces' share, which says little of a loosely held atom.", "The carriers' medians are weighted by the heat that each mode carries, and that of the free path needn't be the product of the other two. These medians follow whichever modes still carry the heat, so more scattering can raise them.", "Branches are counted from the lowest at each wavevector.", "The phonons' mesh has 315 wavevectors, and a listed mode's share of the heat is that of all its equivalent wavevectors together. The modes nearest Γ also stand for the longer waves that the mesh misses, so their shares, and those of the lowest frequencies, depend on the mesh.", "Tunnelling between branches is in the conductivity, and is left out of the shares of the heat and of the medians.", "The 4f levels of Tm, which scatter phonons and hold heat in a real crystal, are left out.", "An element's sites are numbered in the order in which the structure lists them.", "The heat capacity and the diffusivity too are the vibrations' alone.", "Wavevectors q are in the reciprocal axes of the conventional cell.", "Our tests of these vibrations against measurement had no crystal with a partly filled 4f shell in the core.", "The remaining notes are on the crystal's structure and ground state.", "Tm is calculated as trivalent, with its 4f electrons held in the core, so their moment and levels are left out. Its PAW file is pslibrary's, regenerated with an added f projector that was set by agreement with VASP.", "Tm's empty 4f level may really lie below the conduction band, and narrow the gap.", "In our tests on oxides, the gap in r²SCAN with a U missed measured ones by 0.5 eV on average, and was about as often too wide as too narrow.", "r²SCAN+U can choose the wrong magnetic order, or give one to a crystal that really has none."], "caution": "The crystal's structure or ground state is in some doubt; see the notes after the results.", "structure": {"cell": {"a": 5.503, "b": 7.476, "c": 5.169}, "sites": [["Tm", "4c", 0.072, 0.25, 0.4791], ["Cr", "4a", 0, 0, 0], ["O", "4c", 0.4578, 0.25, 0.6168], ["O", "8d", 0.1955, 0.5589, 0.6896]], "relaxed_in": "r²SCAN+U (U = 1 eV on Cr)", "starting_structure": "a calculated one from the Materials Project"}, "values": {"conductivity_W_per_m_K": 8.7, "conductivity_by_axis_W_per_m_K": {"a": 9.6, "b": 8.0, "c": 8.4}, "isotopically_pure_conductivity_W_per_m_K": 8.7, "conductivity_in_100_nm_grains_W_per_m_K": 4.8, "conductivity_by_axis_within_one_100_nm_grain_W_per_m_K": {"a": 5.0, "b": 4.6, "c": 4.7}, "frequency_below_which_heat_is_carried_in_100_nm_grains_cm-1": {"50%": 78, "90%": 308}, "percent_of_heat_by_the_lowest_three_branches_in_100_nm_grains": 59, "lattice_thermal_diffusivity_mm2_per_s": 2.9, "isochoric_heat_capacity_MJ_per_m3_K": 2.94, "heat_carriers": {"median_free_path_nm": 88, "median_speed_km_per_s": 3.1, "median_lifetime_ps": 25, "percent_of_heat_capacity_that_carries_half_the_heat": 0.42}, "frequency_below_which_heat_is_carried_cm-1": {"50%": 63, "90%": 255}, "percent_of_heat_by_frequency_cm-1": {"0 to 50": 33, "50 to 100": 46, "100 to 150": 5, "150 to 200": 1, "200 to 250": 4, "250 to 300": 5, "300 to 350": 3, "over 350": 3}, "percent_of_heat_by_branch": {"1": 26, "2": 21, "3": 30, "4": 2, "5": 1, "6": 0, "7 to 60": 19}, "modes_that_carry_the_most_heat": [{"branch": 3, "at": "q = (1/7, 0, 0)", "equivalent_wavevectors": 2, "frequency_cm-1": 57, "speed_km_per_s": 6.2, "lifetime_ps": 62, "percent_of_heat": 6.8}, {"branch": 3, "at": "q = (0, 0, 1/9)", "equivalent_wavevectors": 2, "frequency_cm-1": 45, "speed_km_per_s": 6.0, "lifetime_ps": 75, "percent_of_heat": 6.0}, {"branch": 3, "at": "q = (1/7, 1/5, 0)", "equivalent_wavevectors": 4, "frequency_cm-1": 79, "speed_km_per_s": 5.4, "lifetime_ps": 29, "percent_of_heat": 4.1}, {"branch": 3, "at": "q = (0, 1/5, 1/9)", "equivalent_wavevectors": 4, "frequency_cm-1": 67, "speed_km_per_s": 5.1, "lifetime_ps": 31, "percent_of_heat": 3.8}, {"branch": 3, "at": "q = (0, 1/5, 0)", "equivalent_wavevectors": 2, "frequency_cm-1": 54, "speed_km_per_s": 5.4, "lifetime_ps": 40, "percent_of_heat": 3.6}, {"branch": 3, "at": "q = (1/7, 0, 1/9)", "equivalent_wavevectors": 4, "frequency_cm-1": 74, "speed_km_per_s": 5.8, "lifetime_ps": 21, "percent_of_heat": 3.3}, {"branch": 1, "at": "q = (1/7, 0, 1/9)", "equivalent_wavevectors": 4, "frequency_cm-1": 37, "speed_km_per_s": 3.2, "lifetime_ps": 71, "percent_of_heat": 3.3}, {"branch": 1, "at": "q = (1/7, 1/5, 1/9)", "equivalent_wavevectors": 8, "frequency_cm-1": 47, "speed_km_per_s": 3.0, "lifetime_ps": 33, "percent_of_heat": 2.5}], "heat_capacity_weighted_anharmonic_linewidth_percent_of_frequency": 1.5, "cubic_forces_at_classical_thermal_displacements_percent_of_harmonic": 14, "four_phonon_percent_of_heat_carrying_phonons_scattering": 9, "tunnelling_percent_of_conductivity": 4}, "ground_state": {"method": "r²SCAN+U", "program": "our DFT code", "energy_above_hull_meV_per_atom": 0, "magnetic_order_without_4f_moments": "antiferromagnetic"}, "notes_on_the_results": {"notes": ["The conductivity would be 10% higher without four-phonon scattering, and unchanged in the relaxation-time approximation.", "Our own correction for the longest sound waves, which phono3py's mesh samples poorly, gives 19% of the conductivity.", "The grains' walls are taken to scatter every phonon. The conductivity in grains includes 0.34 W/(m K) of tunnelling, which was calculated again with the walls' scattering added to the modes' widths. The values by axis within one grain include tunnelling.", "Tunnelling isn't calculated again for the mean values without four-phonon scattering and with one isotope of each element, but is held at 0.33 W/(m K).", "By the fitted force constants, the lowest optical mode at Γ is 83 cm⁻¹, moving the atoms mostly along b, with 84% of its kinetic energy on Tm and 11% on O (10% on O2); and the lowest mode of the waves that double the cell, at q = (0, 1/2, 0), is 70 cm⁻¹, moving the atoms mostly along c, with 73% of its kinetic energy on Tm, 14% on O and 13% on Cr. A mode can be low because its atoms are heavy, so these shares needn't show which atom is held most loosely.", "A separate calculation of its harmonic spectrum, by frozen waves, found no imaginary mode at its own wavevectors.", "The remaining notes are on the crystal's structure and ground state.", "Learned potentials relaxed some other structures of this formula and put them higher, and DFT didn't calculate them, so one may still be lower."]}, "run_times": {"this_property": ["Drawing of randomly displaced supercells: 2 s on 4 vCPUs (AMD EPYC).", "Our DFT code, r²SCAN+U single point, 74 runs (spin-polarised): from 16 s (60 atoms, 6 k-points) to 57 s (100 atoms, 6 k-points) on 16 vCPUs, summing to 37 min.", "Our DFT code, PBEsol+U single point (20 atoms, 54 k-points, spin-polarised): 28 s on 4 vCPUs (AMD EPYC).", "Our DFT code, PBEsol+U single point (20 atoms, 200 k-points, spin-polarised): 20 s on 16 vCPUs (AMD EPYC).", "Our DFT code, PBEsol+U relaxation (20 atoms, 54 k-points, spin-polarised, 7 steps): 43 s on 16 vCPUs (AMD EPYC).", "Our DFT code, PBEsol+U single point with band energies, 2 runs (20 atoms, 200 k-points, spin-polarised): 27 s (bands at 56 k-points) and 31 s (bands at 101 k-points) on 16 vCPUs (AMD EPYC).", "Our DFT code, PBEsol+U DFPT permittivity and Born charges with their ground state (20 atoms, 72 k-points, 288-point k-mesh for the field's response in a reduced basis, spin-polarised): 4.2 min on 16 vCPUs (AMD EPYC).", "phono3py and FourPhonon, phonon Boltzmann transport with three-phonon scattering and randomly sampled four-phonon processes, after a fit of force constants to given forces (20 atoms, 315 three-phonon q-points): 3.9 min on 16 vCPUs (AMD EPYC).", "Together these used 13 vCPU-hours."]}}